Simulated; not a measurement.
{"material": "amorphous W₆₀B₂₀N₂₀", "nominal_atomic_percent": {"B": 20, "N": 20, "W": 60}, "how_its_cells_were_made": "The learned potential PET-MAD-S 1.6 cooled 6 melts of about 100 atoms (starting temperature 4500 K) at 120 K/ps, with its pressure corrected to DFT's, to 45% of their starting temperature, and then to 300 K in a few ps. VASP, in r²SCAN at one k-point, without spin, then relaxed each glass's atoms and volume at 0 K. Springs keep nitrogen atoms from pairing while a cell is hot, so a real melt might lose that nitrogen as gas. So fast a quench leaves more disorder than a real glass has, and the composition may really crystallise or unmix.", "cell": "Number 2 of 6. One cell's values scatter about the glass's.", "atoms_in_the_cell": {"B": 20, "N": 20, "W": 60}, "structure": {"method": "A learned potential's quench, relaxed in r²SCAN by VASP.", "cubic_cell_side_angstrom": 10.824, "positions_angstrom": {"B": [[1.54, 5.69, 1.52], [4.88, 7.35, 0.46], [8.67, 7.93, 8.6], [1.17, 3.88, 8.51], [10.55, 9.5, 2.18], [10.32, 4.02, 1.54], [6.7, 1.73, 0.98], [1.53, 1.11, 5.31], [10.14, 9.35, 8.25], [8.37, 6.92, 7.11], [3.69, 4.65, 3.72], [10.73, 5.07, 8.18], [6.37, 7.81, 6.96], [2.42, 5.34, 0.04], [5.23, 4.51, 2.98], [7.14, 0.28, 6.59], [8.67, 6.92, 3.11], [7.88, 3.76, 8.55], [8.44, 3.27, 4.69], [9.02, 1.23, 9.74]], "N": [[2.96, 7.71, 4.34], [2.49, 2.68, 1.39], [5.86, 7.35, 8.27], [3.34, 8.6, 7.29], [2.84, 5.66, 6.84], [4.29, 1.96, 9.99], [4.99, 10.19, 9.04], [5.59, 7.78, 5.71], [4.19, 3.05, 5.83], [5.83, 0.62, 0.81], [6.4, 3.08, 0.52], [1.97, 1.73, 4.0], [3.4, 1.26, 7.56], [8.03, 1.62, 1.53], [2.73, 9.35, 10.2], [4.99, 4.5, 8.14], [7.18, 10.65, 3.66], [4.43, 10.46, 5.39], [4.76, 1.34, 3.05], [3.45, 10.28, 1.88]], "W": [[10.22, 7.23, 5.05], [2.11, 7.38, 6.2], [2.74, 3.38, 10.05], [0.2, 0.2, 9.47], [0.19, 10.08, 6.03], [7.35, 6.8, 5.06], [1.85, 6.0, 3.72], [1.39, 1.83, 7.5], [6.66, 5.37, 7.51], [3.81, 1.24, 1.04], [9.23, 0.63, 7.54], [5.91, 9.53, 10.82], [3.25, 0.2, 3.83], [8.81, 5.69, 9.13], [6.23, 9.65, 5.16], [5.71, 4.04, 5.28], [8.42, 9.1, 6.64], [2.78, 10.41, 6.59], [5.61, 10.24, 2.48], [5.11, 1.33, 6.33], [9.98, 4.91, 3.78], [0.65, 2.19, 0.63], [8.41, 8.62, 1.31], [1.52, 10.06, 0.96], [10.3, 8.11, 10.32], [7.36, 4.87, 3.32], [1.47, 3.43, 3.01], [6.5, 2.15, 3.74], [1.58, 8.91, 8.49], [4.42, 5.68, 9.67], [5.86, 3.15, 9.36], [6.44, 0.63, 8.65], [2.19, 7.52, 0.14], [8.53, 0.75, 4.84], [0.01, 7.23, 2.1], [8.76, 5.76, 1.12], [8.29, 9.87, 9.62], [0.26, 4.92, 10.56], [9.34, 2.52, 2.75], [10.46, 2.46, 5.52], [3.81, 5.64, 1.68], [1.97, 6.04, 8.74], [6.3, 7.39, 2.28], [4.18, 8.24, 9.11], [9.5, 0.22, 0.96], [4.69, 6.58, 4.32], [3.57, 8.31, 2.47], [0.23, 0.59, 3.37], [3.07, 0.41, 9.47], [6.18, 5.02, 0.78], [3.23, 3.79, 7.37], [9.1, 4.84, 6.41], [8.48, 3.13, 10.79], [9.93, 2.97, 8.53], [6.95, 7.25, 10.06], [0.96, 4.73, 6.19], [7.59, 2.57, 6.7], [1.25, 8.89, 3.86], [10.58, 7.21, 7.57], [8.99, 9.17, 3.75]]}}, "density": {"method": "The volume that VASP's r²SCAN gave after the learned potential's quench.", "known_error": "Against 31 measured amorphous metals it was 3% high on average, and its root-mean-square error in a change was 9%.", "g_per_cm3": 15.1}, "resistivity": {"method": "Calculated by the Kubo–Greenwood formula, in r²SCAN without spin, by our plane-wave PAW DFT code, at 500 eV on a shifted 3×3×3 mesh. The formula's delta function is broadened to a half-width of 0.1 eV at 1/e of its height. The conductivity is averaged over the axes. The structure is VASP's relaxed one, with no thermal motion, so the temperature enters only by the Fermi function. Spin–orbit coupling, localisation beyond the cell, and a real sample's impurities, voids and surfaces are left out.", "known_error": "It narrowly missed our bar on 93 measured amorphous metals with under 40% of Mn, Fe and Co. It was about 10% low on average, and the root-mean-square error of the logarithm was 26% (32% among films), against 53% for one constant. By a split made afterwards, the 71 that are based on transition metals give 21% against 28%, with 83% of clearly different pairs in the right order, where our bar is 85%. All ten that measure over 300 µΩ cm came out at 0.4 to 0.7 of that. Only one of the 93 held nitrogen, and none was a boride or phosphide of an early transition metal.", "cautions": ["Some of these results are doubtful; see the notes after them."], "at_300_k_microohm_cm": 233.0, "at_other_broadenings_microohm_cm": {"0.05 eV": 291.0, "0.2 eV": 204.0, "0.4 eV": 189.0}, "notes_on_the_results": {"cautions": ["In this cell, the program found no broadening at which the conductivity is level at 300 K.", "Halving or doubling the broadening changes it by over a fifth, so it isn't converged.", "The ten checked alloys that were calculated at over 200 µΩ cm came out at 0.5 to 1.4 of their measured values, and mostly too low."]}}, "density_of_states": {"method": "Our sums over the same levels, in r²SCAN without spin, by our plane-wave PAW DFT code, each broadened by exp(−x²/s²) with s = 0.15 eV, and counting both spins.", "known_error": "It wasn't checked against measurements. A measured Sommerfeld coefficient is larger than the bare one, by the electrons' coupling to vibrations and spins.", "at_the_fermi_level_per_ev_and_atom": 0.4}, "run_times": ["r²SCAN ground state and Kubo–Greenwood sums in our DFT code (100 atoms): 143 s on 16 vCPUs (AMD EPYC)."]}